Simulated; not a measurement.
{"formula": "CuF2", "space_group": "P4_2/mnm", "property": "altermagnetism and spin splitting", "method": {"name": "r²SCAN+U (U = 3 eV on Cu)", "program": "dft", "known_error": "Its classing of a given order agreed with a second analysis for all 137 antiferromagnets in our tests, and r²SCAN overstated the largest splitting by 40% in the one metal that we set against photoemission (Yang et al., arXiv:2405.12575)."}, "notes": ["The remaining notes are on the crystal's structure and ground state.", "A measured crystal that otherwise matches it is reported with a distortion to a lower symmetry, which the calculated one lacks.", "In our tests on five chlorides and bromides, the gap in r²SCAN with a U was up to 1.5 eV too narrow. We have tested no fluoride, whose gap may be several eV too narrow.", "r²SCAN+U can choose the wrong magnetic order, or give one to a crystal that really has none."], "structure": {"cell": {"a": 4.515, "c": 3.29}, "sites": [["Cu", "2a", 0, 0, 0], ["F", "4f", 0.2943, 0.2943, 0]], "relaxed_in": "r²SCAN+U (U = 3 eV on Cu)", "starting_structure": "a calculated one from the Open Quantum Materials Database"}, "values": {"is_altermagnet": true, "largest_spin_moment_within_a_sphere_μB": 0.8, "wave_type": "d", "mean_splitting_in_the_top_1_eV_of_filled_states_eV": 0.092, "mean_splitting_in_the_bottom_1_eV_of_empty_states_eV": 0.063, "largest_splitting_in_those_filled_states_eV": 0.581, "is_clearly_below_other_sorts_of_order": true, "best_other_order_less_best_altermagnet_meV_per_magnetic_atom": 2.3}, "measured": ["Measured on CuF2 (monoclinic distorted rutile, P21/c): ordered moment 0.75 μB (for Cu, neutron powder diffraction).", "Measured on CuF2 (P21/c): ordered moment 0.75 μB (for Cu, at 1.9 K, by neutron diffraction, on a powder)."], "ground_state": {"method": "r²SCAN+U", "program": "dft", "energy_above_hull_meV_per_atom": 11, "magnetic_order": "antiferromagnetic"}, "notes_on_the_results": {"notes": ["In the calculated order, spins are parallel out to 3.29 Å, and opposed in all of the Cu–Cu pairs at 3.59 Å and in none at 4.51 Å. The real crystal's pattern can be another.", "It is an altermagnet, of d-wave type. No translation or inversion takes one spin's atoms to the other's, but a fourfold screw rotation does. So the two spins' bands are split, with a sign that changes across two surfaces through Γ. Of the orders that were searched, the best that isn't an altermagnet lies 2.3 meV per Cu higher. That compares the best order of each sort on the structure and k-points of the search's rougher runs, and so leaves out what each gains by relaxing. An order that alternates from cell to cell is no altermagnet. For each of the 5 distinct ways to double the cell, the one that is most like this order was also run, with no atom moved from this order's own relaxed structure. The lowest of those, which alternates across the (101) planes, lies 2.3 meV per Cu higher. The energy that is given for the best other order counts the lowest of the doubled cells too.", "The splittings leave out spin–orbit coupling, and are between each band and the same band of the other spin at its k-point. A mean splitting is over a mesh of 1,009 k-points that is skewed to keep off the planes where symmetry allows no splitting. The largest splitting found in the top 1 eV of the filled states is 0.58 eV, between −0.91 and −0.33 eV from the valence top, at a point near k = (0.29, 0.29, 0.5). Bands are paired in order of energy, which understates a splitting where they cross. Here k is in the reciprocal axes of the conventional cell.", "The remaining notes are on the crystal's structure and ground state.", "The crystal lies 11 meV per atom above another structure of this formula, a measured one (COD 1533167) in space group P2_1/c."]}, "run_times": {"this_property": ["r²SCAN+U single point with band energies (6 atoms, 512 k-points, bands at 504 k-points, spin-polarised): 12 s on 16 vCPUs (AMD EPYC).", "r²SCAN+U single point, 5 runs (spin-polarised): from 7 s (6 atoms, 384 k-points) to 24 s (12 atoms, 192 k-points) on 4 vCPUs (AMD EPYC), summing to 73 s.", "r²SCAN+U single point (12 atoms, 192 k-points, spin-polarised): 9 s on 16 vCPUs (AMD EPYC).", "Together these used 10 vCPU-minutes."]}}